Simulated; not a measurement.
{"formula": "GdAg2O4", "space_group": "C2/c", "property": "refractive index and optical absorption", "method": {"name": "r²SCAN by independent particles, moved to HSE06's gap, without excitons, local fields, phonons or spin–orbit coupling", "program": "dft", "known_error": "We have no test on magnets, and in our tests on 54 other crystals with direct gaps over 1.2 eV, it missed the refractive index measured below the gap by 3% on average."}, "notes": ["The onsets share the error of HSE06's gap. We have no test on such magnets, and in our tests on 44 magnetic insulators of 3d metals HSE06 missed the measured gap by 0.7 eV on average.", "The remaining notes are on the crystal's structure and ground state.", "r²SCAN can choose the wrong magnetic order, or give one to a crystal that really has none."], "caution": "Some of these results are doubtful; see the notes after them.", "structure": {"cell": {"a": 8.245, "b": 10.126, "c": 5.911, "beta": 133.16}, "sites": [["Ag", "4a", 0, 0, 0], ["Ag", "4c", 0.25, 0.25, 0], ["Gd", "4e", 0, 0.3753, 0.25], ["O", "8f", 0.1663, 0.1832, 0.2274], ["O", "8f", 0.1882, 0.4282, 0.0812]], "relaxed_in": "r²SCAN", "starting_structure": "a guess, made by putting other elements into another crystal's structure, and relaxing or resizing it with learned potentials"}, "values": {"refractive_index_at_long_wavelengths": 2.77, "electronic_permittivity": 7.7, "refractive_index_at_589_nm": 2.43, "refractive_index_at_589_nm_by_polarisation": {"at 64° from a": 2.06, "at 20° from c": 2.52, "along b": 2.96}, "birefringence_at_long_wavelengths": 0.276, "birefringence_at_589_nm": 0.908, "abbe_number": null, "onset_of_direct_absorption_at_1_per_μm_eV": 1.73, "onset_above_band_gap_eV": 0.09, "onset_of_direct_absorption_at_10_per_μm_eV": 1.79, "direct_absorption_at_589_nm_per_μm": 25, "efficiency_of_an_ideal_solar_cell_0.5_μm_thick_by_direct_absorption_percent": 24.8}, "ground_state": {"method": "r²SCAN", "program": "dft", "energy_above_hull_meV_per_atom": 0, "magnetic_order": "antiferromagnetic", "kind_of_order_is_decided_in_this_method": false}, "notes_on_the_results": {"notes": ["Every transition is moved up by 1.16 eV, which makes the least direct gap 1.73 eV, as in HSE06. The band gap in HSE06 is 1.64 eV, and without phonons nothing is absorbed between the two.", "The transition across r²SCAN's least direct gap is weak: its Kane energy 2|p|²/m is 0.07 eV, as a mean over polarisations. The first transition at that point whose mean Kane energy is 1 eV or more lies 2.09 eV higher. But absorption is strong just above that gap, so the transition across the least direct gap doesn't describe the edge.", "The polarisations' onsets lie close together: their spread, from where one reaches 1 per μm to where all do, is 0.05 eV.", "Up to 9 eV, the mean ε₂, smoothed by 0.1 eV, has peaks of 9.2 at 1.9 eV, 12 at 4.0 eV and 4.8 at 7.9 eV.", "Light of 589 nm lies above the direct gap, so the index there is the real part of a complex one, which we haven't tested and which can change fast with the wavelength. The mean index doesn't rise from 656 nm to 486, where it is 3.68 and 2.38, so it has no Abbe number.", "Sunlight (AM1.5G) offers 24.3 mA/cm² above the band gap of 1.64 eV, of which a film 500 nm thick on a mirror, with no reflection at its front, absorbs 20.2 by direct transitions. With only the radiative loss of a perfect absorber with that gap, a film's efficiency would be 24.8%. That is as uncertain as the absorption near the edge.", "The shift exceeds the gap that it corrects, so the strength of the absorption near the edge is uncertain. Where that absorption is strong, the index is uncertain too, even at long wavelengths. In a magnet one shift for all transitions is crude, and those within an ion's own shell, which colour many such crystals, are missing. r²SCAN misplaces the f levels of Gd, so the transitions from or to them are unreliable.", "The remaining notes are on the crystal's structure and ground state.", "The magnetic order is undecided, since the lowest states are too close to rank with confidence.", "The gap depends on the order: in r²SCAN and on the same k-points, another state, with a net moment of 7.0 μB per formula unit, has a gap that is 0.08 eV narrower.", "Without a U, the gap in r²SCAN of a compound with moments on an open d shell can be several times too narrow."]}, "run_times": {"this_property": ["HSE06 single point with band energies (28 atoms, 18 k-points, bands at 8 k-points, spin-polarised): 86 s on 16 vCPUs (Intel Xeon).", "r²SCAN single point with independent-particle optics (28 atoms, 112 k-points, 288 bands, k·p interpolation between the k-points, spin-polarised): 3.8 min on 16 vCPUs (AMD EPYC).", "r²SCAN single point with independent-particle optics (28 atoms, 112 k-points, 1 k-point for the optics, 84 empty bands, spin-polarised): 3.1 min on 16 vCPUs (AMD EPYC).", "Together these used 2.2 vCPU-hours."]}}